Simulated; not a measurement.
{"formula": "Cs2RbAuF6", "space_group": "Fm-3m", "property": "electric field gradients and quadrupole couplings", "method": {"name": "r²SCAN", "program": "dft", "known_error": "In our tests on 74 crystals, none a known magnet or with a U, 83 quadrupole couplings lay typically 10% from the measured ones, but small ones can be far off, and in four salts with nearly degenerate d orbitals Fe's Mössbauer splittings were mostly 1.6 to 3 times too large."}, "notes": ["The gradients are for atoms at rest. Vzz is the tensor's principal value of largest size. A coupling is the size of eQVzz/h, for the isotope's tabulated quadrupole moment Q (Stone, IAEA, INDC(NDS)-0833, 2021).", "Spin–orbit coupling is left out, which can move the gradients at and beside Au. In our tests it moved some heavy elements' by next to nothing, and Bi's in Bi₂Se₃ by over half.", "The gradients are those of the magnetic state, whose order, uneven filling of the orbitals or slight distortion can give a site a gradient or an asymmetry that the structure's symmetry forbids. Where it makes a site's atoms differ, the largest is given. An NQR line leaves out the hyperfine field of that order, which would split it.", "The remaining notes are on the crystal's structure and ground state.", "r²SCAN can choose the wrong magnetic order, or give one to a crystal that really has none."], "caution": "The crystal's structure or ground state is in some doubt; see the notes after the results.", "values": {"sites": {"Cs": {"Vzz_1e21_V_per_m2": 0.0}, "Rb": {"Vzz_1e21_V_per_m2": 0.018, "asymmetry": 0.0, "isotope": "87Rb", "quadrupole_coupling_size_MHz": 0.059, "highest_NQR_line_MHz": 0.03}, "Au": {"Vzz_1e21_V_per_m2": 0.0}, "F": {"Vzz_1e21_V_per_m2": 12.7, "asymmetry": 0.0, "Vzz_axis": "along ⟨100⟩ (towards a neighbouring Au)"}}}, "structure": {"cell": {"a": 9.48}, "sites": [["Cs", "8c", 0.25, 0.25, 0.25], ["Rb", "4a", 0, 0, 0], ["Au", "4b", 0.5, 0.5, 0.5], ["F", "24e", 0.2769, 0, 0]], "relaxed_in": "r²SCAN", "starting_structure": "a calculated one from the Materials Project"}, "ground_state": {"method": "r²SCAN", "program": "dft", "energy_above_hull_meV_per_atom": 42, "magnetic_order": "antiferromagnetic"}, "notes_on_the_results": {"notes": ["Among the atoms of F, Vzz lies along 3 different directions.", "By Löwdin's projections, F's p orbital along the axis of Vzz holds 1.76 electrons, and the two across it 1.94 each on average. These counts move charge from anions to cations, so they compare only between sites with like neighbours, and to about 0.03 electron. In our tests an imbalance of under 0.2 electron followed the gradient poorly.", "The remaining notes are on the crystal's structure and ground state.", "Without a U, the gap in r²SCAN of a compound with moments on an open d shell can be several times too narrow."]}, "run_times": {"this_property": ["r²SCAN single point with electric field gradients (20 atoms, 108 k-points, spin-polarised): 25 s on 16 vCPUs (Intel Xeon).", "r²SCAN single point (20 atoms, 108 k-points, spin-polarised): 33 s on 16 vCPUs (Intel Xeon).", "Together these used 15 vCPU-minutes."]}}